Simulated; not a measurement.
{"formula": "La3Au4Ge4", "space_group": "C2/m", "property": "plasma frequency and Fermi velocity", "method": {"name": "r²SCAN", "program": "The DFT code and BoltzTraP2 26.3.1", "known_error": "In our tests on 28 metals, its plasma frequencies missed the measured ones by 13% in the median and were mostly too high, most of all in the magnets Fe and FeSn, at 1.7 and 2.6 times the measured."}, "notes": ["BoltzTraP2 interpolated the bands from 1684 irreducible k-points. The sums over the Fermi surface are at 300 K, without spin–orbit coupling. The plasma frequency is Drude's, unscreened. All electrons are taken to have one mean free path λ, which isn't calculated. Correlations that make electrons heavier are left out."], "values": {"plasma_frequency_eV": 2.88, "rms_fermi_velocity_1e5_m_per_s": 4.59, "resistivity_times_mean_free_path_1e-16_ohm_m2": 29.4, "lowest_plasma_frequency_eV": 2.02, "highest_plasma_frequency_eV": 3.25, "resistivity_times_mean_free_path_along_best_axis_1e-16_ohm_m2": 22.6, "resistivity_times_mean_free_path_along_worst_axis_1e-16_ohm_m2": 55.0}, "structure": {"cell": {"a": 26.134, "b": 4.43, "c": 4.367, "beta": 99.57}, "sites": [["La", "2a", 0, 0, 0], ["La", "4i", 0.3499, 0, 0.8514], ["Au", "4i", 0.0947, 0, 0.6009], ["Au", "4i", 0.2509, 0, 0.2484], ["Ge", "4i", 0.1924, 0, 0.6901], ["Ge", "4i", 0.4515, 0, 0.4728]], "relaxed_in": "r²SCAN", "starting_structure": "a calculated one from the Alexandria database"}, "ground_state": {"method": "r²SCAN", "program": "dft", "energy_above_hull_meV_per_atom": 0, "magnetic_order": "none"}, "notes_on_the_results": {"notes": ["The plasma frequency is 3.25 eV along c, 3.20 along b and 2.02 normal to the bc plane, with a root mean square of 2.88. On their own k-mesh, these sums have 0.34 states per eV and atom at the Fermi level.", "The resistivity times λ is 22.6 × 10⁻¹⁶ Ω m² along c, 25.2 along b and 55.0 normal to the bc plane, with a harmonic mean of 29.4."]}, "run_times": {"this_property": ["r²SCAN single point with band energies, 8 runs (11 atoms, 200 k-points): from 12 s (bands at 85 k-points) to 40 s (bands at 842 k-points) on 16 vCPUs (AMD EPYC), summing to 3.6 min.", "BoltzTraP2, band interpolation and Boltzmann transport, 4 runs (11 atoms, 6 bands): from 3 s (85 irreducible k-points) to 13 s (1,684 irreducible k-points) on 4 vCPUs (AMD EPYC), summing to 23 s.", "Together these used 59 vCPU-minutes."]}}